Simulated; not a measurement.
{"formula": "CsI", "space_group": "Pm-3m", "property": "the electronic permittivity and Born charges in a chosen functional, on the same structure", "method": {"name": "the electrons' response, starting from the crystal as relaxed in r²SCAN+rVV10", "program": "our DFT code", "settings": {"functional": "r2scan"}, "run_in": "r²SCAN", "as_run": ["Our DFT code calculated the response to a field by perturbation theory in r²SCAN, on the structure from r²SCAN+rVV10."], "by_quantity": ["birefringence: r²SCAN, on the structure from r²SCAN+rVV10, of the electrons alone, at long wavelengths; in size", "electronic permittivity: r²SCAN, on the structure from r²SCAN+rVV10", "refractive index: r²SCAN, on the structure from r²SCAN+rVV10, of the electrons alone, at long wavelengths"], "in_general": "Perturbation theory in the chosen functional, with no U, gives the electrons' response to a uniform field, with local fields and exchange and correlation. The structure and magnetic order stay the ground state's, so a difference between functionals is the electrons' alone. Against about 20 crystals' measurements, the mean permittivity in PBEsol was typically 10% high, in r²SCAN 4% high and in HSE06 2% off, more at narrow gaps. Our DFT code, or in a repeat VASP, gives the permittivity and the Born charges, and our own scripts impose the crystal's symmetry and the charges' sum rule, and take square roots for the indices."}, "notes": ["Our DFT code calculated the response to a field by perturbation theory in r²SCAN, on the structure from r²SCAN+rVV10."], "structure": {"cell": {"a": 4.537}, "sites": [["Cs", "1a", 0, 0, 0], ["I", "1b", 0.5, 0.5, 0.5]], "relaxed_in": "r²SCAN+rVV10", "starting_structure": "a measured one from the Crystallography Open Database"}, "values": {"electronic_permittivity_in_r²SCAN": 3.2, "refractive_index_in_r²SCAN": 1.789, "birefringence_in_r²SCAN": 0}, "notes_on_the_results": {"notes": ["Electronic permittivity ε∞, with the ions held: 3.20. Well below the gap and above the vibrations, the mean gives a refractive index of 1.789.", "Born charges in e, as means over directions: Cs +1.29, I −1.29."]}, "run_times": {"this_calculation": ["Our DFT code, r²SCAN single point (2 atoms, 5×5×5 k-mesh): 2 s on 4 vCPUs (Intel Xeon).", "Our DFT code, r²SCAN DFPT permittivity and Born charges with their ground state (2 atoms, 5×5×5 k-mesh, 6×6×6 k-mesh for the field's response in a reduced basis): 13 s on 4 vCPUs (Intel Xeon).", "Together these used 60 vCPU-seconds."]}}